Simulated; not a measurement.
{"material": "amorphous SiO₂/largely crystalline HfO₂ with an oxide layer of 75% Tc and 25% Ba", "family": "dipole layers between amorphous silica and largely crystalline hafnia", "design": {"dopant": "Tc", "codopant": "Ba", "share": 25}, "added_cations_1e14_per_cm2": {"Ba": 1.81, "Tc": 5.44}, "method": "Learned potentials made this structure. NEP89 quenched the two films, and PET-MAD relaxed them, and then, with every mass set to 25 u, melted the middle of the stack at 5000 K, held it at 3200 K for 4.5 ps, cooled it to 1400 K in 9 ps and then to 100 K, and relaxed it. r²SCAN at 500 eV (PAW, Γ point, dipole correction) then relaxed it for up to 12 steps, towards 0.12 eV/Å. Atoms tagged 0 stayed where the potentials put them, and those tagged 2 moved as one body. The undoped stacks' and crystalline oxides' values were calculated beforehand in the DFT code, with the same PAW files. A threshold shift is the vacuum step of a blank, which is the same stack with a layer of HfO₂, less this stack's. In trials with Tc alone, no chain of bonds joined the silica to the hafnia in 8 of 11 cells. The shift of such a cell is that of two separate faces with the oxide between them, and not of a bonded gate stack.", "check_against_measurements": "This method missed its check: for six elements, differences between mean shifts were 0.32 V off, where 0.25 was allowed and predicting no change gives 0.44. That supports a large change's direction, and not its size. The other quantities are unchecked. No measured shift was compared for Ba. No measured shift was compared for Tc.", "limits": "There is no silicon channel, gate metal or fixed charge, and the layer was put at the interface by hand. The potentials have no explicit long-range electrostatics. PET-MAD's energies favour large dipoles more than r²SCAN's do, so it probably exaggerates differences between layers. The slab's free faces can set its gap. The melt's height is fixed by an assumed volume for each oxide, which the added thickness mostly repeats.", "note": "This is one small glass. Its step scatters from glass to glass by 0.6 to 1.2 V, depending on the layer, so only the mean of many is a prediction. A state's shares are as the DFT code divides it among the atoms, and another division would give other shares.", "zero_of_the_shifts": "The blank only adds HfO₂ to HfO₂, which should shift nothing, yet its vacuum step lies 0.26 ± 0.05 V from that of the stack with no layer, for an unknown cause. So the zero of these shifts is unsure by about that much, and those from the blank were mostly more negative than the measured ones.", "left_out_of_the_mean_because": "the gap was under 0.2 eV", "r2SCAN": {"vacuum_step_hafnia_less_silica_eV": -2.457, "slab_gap_eV": 0.048, "highest_filled_state_shares": {"O": 0.93, "Si": 0.05, "Hf": 0.0, "Tc": 0.0, "Ba": 0.01}, "lowest_empty_state_shares": {"O": 0.48, "Si": 0.0, "Hf": 0.03, "Tc": 0.49, "Ba": 0.0}, "threshold_shift_V": 1.312, "largest_force_left_eV_per_angstrom": 0.116, "dopants": {"Ba": {"effective_coordination_number": 5.64, "oxygen_bond_angstrom": 2.637, "share_of_its_oxygens_on_Si": 0.29, "share_of_its_oxygens_on_Hf": 0.43}, "Tc": {"effective_coordination_number": 3.96, "oxygen_bond_angstrom": 1.722, "share_of_its_oxygens_on_Si": 0.2, "share_of_its_oxygens_on_Hf": 0.24}}, "Si_O_Si_bridges": 44, "oxygens_on_one_Si": 8, "O_O_bonds": 0}, "structure_from_the_learned_potentials": {"cell_angstrom": [10.5, 10.5, 32.0], "elements": "O O O O O O O O O Si O O Si Si O Si Si Si O O O O O O O Si O O O O O Si O O O O O O O O O O Si Si Si O Si O O O Si O O O Si Si O O Si Si Si O Si O Si Si O O Si O Si Si O Hf O O Hf Hf Hf O O Hf Hf O O O O Hf O O O O Hf Hf Hf Hf Hf O O O O Hf Hf O O O Hf O Hf O O O Hf Hf O O Hf O O Hf O Hf O O O Hf Hf O O O O O O Hf O O O O O O O O O O O O Tc Tc O Ba O O Tc Ba Tc O O O O O O O O O O O O Tc O O O O Tc O O", "tags": "0110111011010100010100100010011100100001110011011111110100010000010011112111221212211112112211111122211222221222112122222212122111112212221211111111111111111111111111111111111", "positions_angstrom": [[2.528, 2.356, 7.947], [4.725, 7.937, 15.25], [9.297, 1.035, 10.335], [9.384, 2.866, 5.674], [2.07, 1.943, 12.655], [0.27, 5.019, 12.366], [8.49, 10.48, 15.065], [5.701, 1.542, 8.332], [4.091, 2.264, 10.581], [1.517, 8.053, 10.018], [9.777, 0.232, 5.944], [0.452, 7.027, 10.58], [1.121, 2.605, 8.721], [9.24, 0.602, 13.771], [4.651, 5.591, 5.404], [5.046, 5.304, 8.558], [5.757, 1.38, 6.719], [9.772, 10.029, 9.943], [10.267, 6.33, 7.759], [8.131, 0.784, 12.646], [6.161, 8.542, 8.061], [0.676, 4.146, 8.564], [5.088, 9.105, 10.334], [8.3, 8.687, 6.392], [2.06, 7.514, 8.545], [2.782, 2.344, 6.328], [3.11, 0.066, 11.344], [6.246, 7.569, 5.619], [6.214, 5.723, 7.526], [8.945, 9.096, 10.965], [0.846, 9.553, 10.038], [10.047, 5.896, 11.299], [2.756, 3.814, 5.64], [6.211, 10.37, 6.245], [2.0, 6.383, 14.623], [10.495, 1.789, 7.879], [9.468, 9.701, 8.398], [2.093, 6.323, 6.235], [4.251, 1.66, 6.106], [2.791, 8.037, 11.002], [1.472, 2.04, 10.196], [7.139, 7.403, 10.189], [6.706, 8.83, 6.565], [8.045, 3.649, 6.26], [3.861, 9.161, 11.375], [4.357, 1.823, 16.129], [3.29, 5.213, 6.223], [6.887, 8.502, 12.531], [10.107, 2.005, 14.172], [4.804, 6.632, 9.443], [2.716, 1.616, 11.151], [5.551, 4.004, 9.394], [4.391, 8.839, 12.895], [8.808, 6.709, 12.097], [1.117, 7.121, 7.274], [8.201, 1.822, 11.326], [1.428, 1.684, 5.679], [7.371, 4.934, 5.432], [9.78, 4.975, 8.526], [1.058, 1.301, 13.727], [6.162, 5.963, 5.921], [6.855, 2.518, 6.284], [9.676, 9.382, 6.827], [8.59, 4.231, 7.7], [10.389, 1.69, 6.248], [5.793, 7.918, 9.484], [3.717, 4.89, 7.753], [0.492, 8.458, 6.582], [7.97, 7.938, 11.462], [9.274, 5.228, 10.011], [5.505, 2.405, 9.727], [7.523, 9.43, 15.84], [3.582, 9.035, 26.596], [3.428, 2.387, 19.651], [10.354, 2.674, 22.267], [1.772, 5.766, 20.609], [1.833, 2.635, 26.166], [1.833, 7.884, 26.163], [0.315, 4.245, 21.035], [7.084, 6.594, 26.532], [8.264, 8.027, 21.313], [3.582, 5.22, 25.065], [5.333, 7.883, 26.164], [2.667, 8.291, 22.036], [8.529, 0.591, 20.572], [0.072, 7.654, 22.478], [7.07, 5.663, 22.898], [0.086, 10.47, 25.065], [7.213, 8.12, 14.922], [9.746, 6.435, 15.97], [0.08, 3.785, 26.589], [5.332, 9.35, 24.776], [1.666, 1.379, 22.366], [3.734, 9.563, 21.046], [3.386, 6.071, 19.235], [8.744, 1.531, 22.55], [5.46, 1.657, 22.465], [0.66, 8.72, 16.225], [0.084, 6.596, 26.532], [3.584, 1.345, 26.538], [1.833, 4.099, 24.774], [4.927, 9.326, 18.006], [5.292, 6.393, 22.344], [8.835, 9.354, 24.772], [1.835, 1.372, 24.584], [8.836, 6.625, 24.578], [8.833, 2.633, 26.159], [0.084, 9.037, 26.59], [8.931, 6.467, 22.335], [7.08, 3.783, 26.585], [5.33, 1.371, 24.578], [7.084, 1.344, 26.529], [6.912, 9.409, 21.107], [1.793, 6.644, 22.518], [5.333, 6.622, 24.58], [7.189, 2.669, 22.377], [5.331, 2.634, 26.159], [8.832, 4.102, 24.771], [8.838, 1.374, 24.576], [0.082, 5.219, 25.064], [1.835, 6.621, 24.58], [7.083, 10.467, 25.063], [0.091, 0.209, 22.836], [3.583, 3.786, 26.591], [6.179, 9.938, 16.507], [7.082, 5.219, 25.064], [3.583, 10.468, 25.069], [0.226, 5.18, 22.892], [6.713, 5.374, 15.871], [5.398, 8.359, 21.911], [4.863, 5.959, 20.51], [3.54, 0.466, 22.913], [1.836, 9.348, 24.772], [8.834, 7.886, 26.16], [7.187, 0.083, 22.9], [3.583, 6.594, 26.536], [0.083, 1.344, 26.535], [5.33, 4.1, 24.769], [3.566, 5.563, 22.983], [7.083, 9.035, 26.589], [1.847, 2.822, 20.829], [2.076, 1.848, 17.811], [6.265, 4.24, 18.32], [8.517, 8.871, 17.052], [6.432, 9.178, 19.221], [5.582, 6.247, 13.36], [2.215, 5.294, 15.884], [6.459, 5.704, 17.522], [3.21, 9.792, 16.636], [0.19, 9.081, 20.49], [9.807, 2.956, 19.457], [2.262, 6.211, 17.426], [9.012, 1.479, 19.028], [9.047, 4.481, 13.99], [5.65, 7.837, 13.832], [8.589, 3.226, 11.886], [0.21, 10.424, 13.338], [3.58, 8.398, 19.371], [9.226, 5.328, 20.763], [7.732, 1.757, 17.991], [1.907, 1.119, 15.124], [7.869, 6.44, 18.106], [10.133, 0.447, 18.281], [0.939, 4.15, 15.85], [5.046, 6.815, 17.812], [0.007, 7.388, 18.51], [3.472, 4.131, 18.84], [2.977, 1.014, 16.586], [2.18, 0.323, 20.704], [4.202, 0.66, 18.557], [6.713, 1.845, 10.638], [5.375, 0.337, 20.995], [9.974, 7.792, 16.946], [3.68, 4.489, 15.662], [4.437, 2.8, 21.289]]}, "structure_after_r2SCAN": {"cell_angstrom": [10.5, 10.5, 32.0], "elements": "O O O O O O O O O Si O O Si Si O Si Si Si O O O O O O O Si O O O O O Si O O O O O O O O O O Si Si Si O Si O O O Si O O O Si Si O O Si Si Si O Si O Si Si O O Si O Si Si O Hf O O Hf Hf Hf O O Hf Hf O O O O Hf O O O O Hf Hf Hf Hf Hf O O O O Hf Hf O O O Hf O Hf O O O Hf Hf O O Hf O O Hf O Hf O O O Hf Hf O O O O O O Hf O O O O O O O O O O O O Tc Tc O Ba O O Tc Ba Tc O O O O O O O O O O O O Tc O O O O Tc O O", "tags": "0110111011010100010100100010011100100001110011011111110100010000010011112111221212211112112211111122211222221222112122222212122111112212221211111111111111111111111111111111111", "positions_angstrom": [[2.528, 2.356, 7.947], [5.091, 8.186, 15.419], [9.352, 1.054, 10.294], [9.384, 2.866, 5.674], [2.307, 2.107, 12.647], [0.352, 5.067, 12.31], [8.972, 10.37, 14.93], [5.701, 1.542, 8.332], [4.166, 2.272, 10.544], [1.55, 8.085, 10.008], [9.777, 0.232, 5.944], [0.45, 7.101, 10.569], [1.121, 2.605, 8.721], [9.526, 0.652, 13.64], [4.651, 5.591, 5.404], [5.046, 5.304, 8.558], [5.757, 1.38, 6.719], [9.821, 10.045, 9.921], [10.267, 6.33, 7.759], [8.306, 0.856, 12.643], [6.161, 8.542, 8.061], [0.676, 4.146, 8.564], [5.118, 9.093, 10.377], [8.3, 8.687, 6.392], [2.06, 7.514, 8.545], [2.782, 2.344, 6.328], [3.162, 0.1, 11.381], [6.246, 7.569, 5.619], [6.214, 5.723, 7.526], [9.003, 9.134, 10.981], [0.899, 9.594, 10.0], [10.083, 5.94, 11.271], [2.756, 3.814, 5.64], [6.211, 10.37, 6.245], [2.771, 6.298, 14.402], [10.495, 1.789, 7.879], [9.468, 9.701, 8.398], [2.093, 6.323, 6.235], [4.251, 1.66, 6.106], [2.805, 8.07, 11.021], [1.516, 2.05, 10.204], [7.179, 7.437, 10.178], [6.706, 8.83, 6.565], [8.045, 3.649, 6.26], [3.886, 9.178, 11.409], [4.668, 1.738, 15.868], [3.29, 5.213, 6.223], [6.927, 8.566, 12.493], [10.344, 2.055, 14.143], [4.824, 6.629, 9.462], [2.8, 1.657, 11.122], [5.596, 4.017, 9.384], [4.428, 8.845, 12.946], [8.846, 6.738, 12.098], [1.117, 7.121, 7.274], [8.279, 1.851, 11.28], [1.428, 1.684, 5.679], [7.371, 4.934, 5.432], [9.78, 4.975, 8.526], [1.301, 1.399, 13.669], [6.162, 5.963, 5.921], [6.855, 2.518, 6.284], [9.676, 9.382, 6.827], [8.59, 4.231, 7.7], [10.389, 1.69, 6.248], [5.81, 7.919, 9.486], [3.717, 4.89, 7.753], [0.492, 8.458, 6.582], [8.026, 7.96, 11.436], [9.289, 5.27, 10.007], [5.571, 2.42, 9.707], [7.996, 9.341, 15.686], [4.261, 8.91, 26.414], [4.145, 2.374, 19.481], [11.002, 2.517, 22.016], [2.417, 5.673, 20.42], [2.512, 2.509, 25.984], [2.513, 7.758, 25.981], [0.992, 4.124, 20.848], [7.764, 6.469, 26.35], [8.926, 7.922, 21.116], [4.261, 5.094, 24.883], [6.012, 7.757, 25.982], [3.388, 8.14, 21.916], [9.201, 0.49, 20.319], [0.749, 7.506, 22.279], [7.74, 5.552, 22.71], [0.766, 10.344, 24.883], [7.5, 8.092, 14.787], [10.303, 6.158, 15.877], [0.76, 3.66, 26.407], [6.011, 9.224, 24.594], [2.328, 1.259, 22.185], [4.394, 9.449, 20.911], [4.029, 6.039, 19.059], [9.412, 1.369, 22.37], [6.144, 1.544, 22.282], [1.075, 8.542, 15.696], [0.763, 6.47, 26.35], [4.264, 1.22, 26.356], [2.513, 3.974, 24.592], [5.43, 9.359, 17.778], [5.956, 6.284, 22.172], [9.514, 9.228, 24.59], [2.514, 1.247, 24.402], [9.516, 6.499, 24.396], [9.512, 2.507, 25.977], [0.763, 8.912, 26.408], [9.591, 6.348, 22.128], [7.759, 3.658, 26.403], [6.009, 1.245, 24.396], [7.763, 1.218, 26.347], [7.543, 9.277, 20.862], [2.476, 6.502, 22.337], [6.012, 6.496, 24.398], [7.884, 2.532, 22.224], [6.01, 2.508, 25.977], [9.512, 3.977, 24.589], [9.518, 1.248, 24.394], [0.762, 5.093, 24.882], [2.515, 6.496, 24.398], [7.762, 10.342, 24.881], [0.758, 0.085, 22.674], [4.262, 3.661, 26.409], [6.766, 10.014, 16.422], [7.761, 5.094, 24.882], [4.262, 10.343, 24.887], [0.91, 5.025, 22.704], [7.488, 5.212, 15.964], [6.077, 8.258, 21.738], [5.501, 5.904, 20.345], [4.225, 0.348, 22.731], [2.515, 9.222, 24.59], [9.514, 7.76, 25.978], [7.863, -0.061, 22.692], [4.262, 6.469, 26.354], [0.763, 1.219, 26.353], [6.01, 3.975, 24.587], [4.244, 5.423, 22.809], [7.763, 8.91, 26.407], [2.57, 2.735, 20.699], [2.584, 1.87, 17.774], [7.013, 4.095, 18.431], [9.027, 8.642, 16.798], [6.913, 9.057, 19.017], [5.658, 6.356, 13.516], [3.092, 5.248, 15.678], [7.173, 5.553, 17.602], [3.466, 9.809, 16.649], [0.864, 8.941, 20.301], [10.517, 2.814, 19.199], [2.977, 6.177, 17.211], [9.693, 1.359, 18.78], [9.116, 4.445, 13.892], [5.784, 7.968, 13.858], [8.687, 3.263, 11.794], [0.495, 10.561, 13.117], [4.164, 8.338, 19.194], [9.9, 5.199, 20.569], [8.419, 1.67, 17.755], [2.11, 1.082, 15.079], [8.52, 6.378, 18.208], [10.771, 0.291, 18.03], [1.971, 3.959, 15.648], [5.711, 6.587, 17.713], [0.73, 7.444, 18.183], [4.145, 4.095, 18.654], [3.29, 1.014, 16.455], [2.796, 0.168, 20.576], [4.796, 0.667, 18.367], [6.777, 1.858, 10.629], [6.035, 0.242, 20.803], [10.536, 7.645, 16.642], [4.655, 4.632, 15.512], [5.154, 2.735, 21.131]]}, "run_times": ["melt and quench of 2 cells with the learned potential PET-MAD, 64 runs (175 atoms): 2,248 to 10,662 s each on 4 vCPUs (AMD EPYC, Intel Xeon).", "r²SCAN relaxation, 127 runs (175 atoms): 218 to 2,602 s each on 16 vCPUs (AMD EPYC, Intel Xeon).", "HSE06 single point, 2 runs (175 atoms): 895 to 1,028 s each on 16 vCPUs (AMD EPYC)."]}